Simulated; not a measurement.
{"formula": "NaLi6TaO6", "space_group": "R-3m", "property": "spin–orbit splittings at the band edges", "method": {"name": "r²SCAN with spin–orbit coupling", "program": "dft", "known_error": "In our tests on 11 semiconductors with no atom heavier than tellurium, r²SCAN's split-off energies were typically 5% under the measured ones (in Carrier and Wei, arXiv:cond-mat/0403409), while its gaps are usually too narrow, and its spin splittings have had only one test against measurement (Sakano et al., arXiv:1205.3005)."}, "notes": ["The bands, and so the gap, were made self-consistent with spin–orbit coupling, with no atom moved.", "The crystal has an inversion, which with time reversal keeps every level twofold, so no band's spins are split.", "The remaining notes are on the crystal's structure and ground state.", "In a wide-gap oxide of Ti, V, Nb, Ta, Mo or W, the gap in r²SCAN is typically 0 to 15% below the measured edge of absorption, by our tests."], "values": {"r²SCAN_gap_without_the_coupling_eV": 4.57, "r²SCAN_gap_with_the_coupling_eV": 4.57, "valence_top_at": "Γ", "conduction_bottom_at": "Γ", "valence_spin_splitting_meV": 0, "valence_spin_splitting_coefficient_α_eV_Å": 0, "conduction_spin_splitting_meV": 0, "conduction_spin_splitting_coefficient_α_eV_Å": 0}, "structure": {"cell": {"a": 8.136, "c": 7.129}, "sites": [["Na", "3a", 0, 0, 0], ["Li", "18g", 0.3452, 0, 0.5], ["Ta", "3b", 0, 0, 0.5], ["O", "18h", 0.1192, 0.8808, 0.6541]], "relaxed_in": "r²SCAN", "starting_structure": "a calculated one, made by putting other elements into a structure from the Materials Project or the Crystallography Open Database and relaxing it with the learned potential PET-OMat"}, "ground_state": {"method": "r²SCAN", "program": "dft", "energy_above_hull_meV_per_atom": 19, "magnetic_order": "none"}, "notes_on_the_results": {"notes": ["Without the coupling, neither edge is a threefold level that lies clear of the other bands, so no split-off energy is given."]}, "run_times": {"this_property": ["r²SCAN+SOC single point with band energies (14 atoms, 80 k-points, with a search for the band edges over many further k-points): 11 s on 16 vCPUs (Intel Xeon)."]}}